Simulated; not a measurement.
{"material": "amorphous SiO₂/largely crystalline HfO₂ with an oxide layer of 50% Al and 50% Y", "family": "dipole layers between amorphous silica and largely crystalline hafnia", "design": {"dopant": "Y", "codopant": "Al", "share": 50}, "added_cations_1e14_per_cm2": {"Al": 3.63, "Y": 3.63}, "method": "Learned potentials made this structure. NEP89 quenched the two films, and PET-MAD relaxed them, and then, with every mass set to 25 u, melted the middle of the stack at 5000 K, held it at 3200 K for 4.5 ps, cooled it to 1400 K in 9 ps and then to 100 K, and relaxed it. r²SCAN at 500 eV (PAW, Γ point, dipole correction) then relaxed it for up to 12 steps, towards 0.12 eV/Å. Atoms tagged 0 stayed where the potentials put them, and those tagged 2 moved as one body. The undoped stacks' and crystalline oxides' values were calculated beforehand in the DFT code, with the same PAW files. A threshold shift is the vacuum step of a blank, which is the same stack with a layer of HfO₂, less this stack's.", "check_against_measurements": "This method missed its check: for six elements, differences between mean shifts were 0.32 V off, where 0.25 was allowed and predicting no change gives 0.44. That supports a large change's direction, and not its size. The other quantities are unchecked. Measured with Al alone, in other stacks: +40 mV for each 10¹⁴/cm² (Suarez-Segovia et al., IEEE Electron Device Letters), and +0.12 V for 0.56 nm of its oxide (Zheng et al., IEEE Transactions on Electron Devices, 2022). Measured with Y alone, in other stacks: −0.14 V for 0.1 nm of its oxide, and −0.22 V for 0.7 nm (Zheng et al., IEEE Transactions on Electron Devices, 2022).", "limits": "There is no silicon channel, gate metal or fixed charge, and the layer was put at the interface by hand. The potentials have no explicit long-range electrostatics. PET-MAD's energies favour large dipoles more than r²SCAN's do, so it probably exaggerates differences between layers. The slab's free faces can set its gap. The melt's height is fixed by an assumed volume for each oxide, which the added thickness mostly repeats.", "note": "This is one small glass. Its step scatters from glass to glass by 0.6 to 1.2 V, depending on the layer, so only the mean of many is a prediction. A state's shares are as the DFT code divides it among the atoms, and another division would give other shares.", "zero_of_the_shifts": "The blank only adds HfO₂ to HfO₂, which should shift nothing, yet its vacuum step lies 0.26 ± 0.05 V from that of the stack with no layer, for an unknown cause. So the zero of these shifts is unsure by about that much, and those from the blank were mostly more negative than the measured ones. This layer's mean shift is negative from the blank and positive from the stack with no layer, so the calculation doesn't show which way it moves a threshold.", "threshold_shift_of_all_cells_V": {"mean": -0.181, "standard_error": 0.07, "cells": 128, "mean_from_the_stack_with_no_layer": 0.084}, "r2SCAN": {"vacuum_step_hafnia_less_silica_eV": -2.16, "slab_gap_eV": 3.966, "highest_filled_state_shares": {"O": 0.95, "Si": 0.03, "Hf": 0.01, "Al": 0.0, "Y": 0.01}, "lowest_empty_state_shares": {"O": 0.39, "Si": 0.0, "Hf": 0.61, "Al": 0.0, "Y": 0.0}, "threshold_shift_V": 0.233, "largest_force_left_eV_per_angstrom": 0.108, "dopants": {"Al": {"effective_coordination_number": 4.43, "oxygen_bond_angstrom": 1.814, "share_of_its_oxygens_on_Si": 0.22, "share_of_its_oxygens_on_Hf": 0.72}, "Y": {"effective_coordination_number": 5.31, "oxygen_bond_angstrom": 2.243, "share_of_its_oxygens_on_Si": 0.55, "share_of_its_oxygens_on_Hf": 0.4}}, "Si_O_Si_bridges": 42, "oxygens_on_one_Si": 12, "O_O_bonds": 0}, "structure_from_the_learned_potentials": {"cell_angstrom": [10.5, 10.5, 29.0], "elements": "O O O O Si O O Si Si Si O O Si O O O O Si Si O O O O O Si Si O Si O O O O O Si Si Si O Si Si Si Si O O O O O O Si O O O O O O O O O O Si Si Si O O Si O O Si O O O Si O O O O O Hf O O Hf O O O O Hf O O O O O O O Hf O Hf O Hf O O Hf O O Hf Hf Hf Hf O Hf Hf O O Hf O O Hf O O O O O O Hf Hf O Hf O O O O O Hf Hf Hf O O Hf O Hf O O Hf O O O Al Al Y O Y Y O O Y O Al Al O O O O O O O O", "tags": "10110100000110001001000101100101011111111000110110010101111011101001000121111222212212211111221112221112111221121212212121112112121222221221122211111111111111111111", "positions_angstrom": [[1.584, 6.04, 10.582], [8.428, 9.501, 7.506], [1.249, 2.669, 9.687], [2.194, 4.677, 15.266], [6.46, 1.243, 6.03], [9.202, 5.747, 13.008], [7.334, 5.438, 5.747], [0.918, 10.482, 6.544], [5.293, 10.36, 8.275], [8.407, 6.592, 6.205], [3.147, 2.494, 6.113], [0.794, 3.992, 12.099], [7.611, 8.297, 11.365], [2.041, 4.934, 6.083], [6.105, 4.55, 7.997], [6.341, 0.931, 7.622], [5.297, 0.099, 9.892], [0.314, 2.493, 8.357], [7.405, 8.448, 8.202], [1.996, 9.182, 10.435], [0.814, 1.424, 7.267], [8.409, 8.034, 5.375], [5.873, 8.886, 7.813], [4.645, 5.444, 10.011], [0.693, 5.272, 6.951], [6.395, 0.379, 11.079], [6.167, 1.739, 12.036], [3.574, 0.929, 6.158], [9.287, 2.164, 8.75], [5.47, 3.04, 10.064], [3.861, 0.274, 7.634], [3.614, 2.667, 14.156], [2.281, 0.068, 5.646], [0.764, 9.264, 9.39], [1.594, 5.408, 12.063], [10.116, 0.586, 17.899], [5.474, 4.462, 12.36], [0.336, 6.392, 9.618], [9.283, 1.182, 10.085], [8.486, 5.504, 11.579], [2.777, 1.505, 13.43], [7.872, 6.982, 7.697], [10.147, 10.115, 5.596], [5.003, 0.852, 5.36], [6.52, 9.478, 11.917], [10.377, 7.919, 9.59], [0.218, 3.897, 7.616], [6.286, 3.291, 11.481], [2.234, 1.756, 11.912], [9.927, 5.966, 6.18], [1.153, 6.205, 8.179], [4.375, 7.052, 12.269], [7.592, 0.254, 5.37], [1.338, 1.428, 14.268], [3.555, 4.084, 8.124], [7.784, 0.772, 10.37], [8.668, 10.299, 17.66], [7.736, 4.014, 11.358], [0.955, 2.576, 11.296], [6.264, 4.364, 6.365], [4.48, 5.622, 11.59], [10.269, 10.475, 9.763], [9.544, 5.595, 10.272], [4.898, 4.13, 9.037], [9.982, 1.889, 11.397], [6.743, 2.852, 5.915], [3.355, 4.049, 6.498], [0.386, 0.701, 16.467], [0.94, 9.397, 7.748], [4.732, 4.597, 5.81], [8.635, 9.6, 5.897], [7.546, 8.58, 9.774], [4.432, 9.462, 21.825], [7.899, 2.798, 17.809], [9.203, 9.912, 14.817], [6.437, 1.064, 15.391], [6.634, 2.898, 16.225], [7.201, 0.716, 23.584], [1.903, 9.46, 21.618], [0.661, 2.462, 23.207], [7.2, 7.718, 23.596], [0.466, 4.371, 19.375], [7.2, 4.211, 23.59], [4.757, 4.216, 23.633], [4.108, 0.902, 18.186], [4.757, 7.71, 23.636], [4.436, 2.464, 21.82], [7.727, 4.198, 15.293], [7.981, 7.73, 19.944], [10.217, 4.047, 16.694], [5.348, 2.542, 18.042], [3.596, 9.271, 18.1], [5.906, 2.463, 23.213], [9.679, 9.462, 21.827], [4.376, 4.484, 18.221], [5.448, 6.353, 18.173], [6.879, 2.433, 19.538], [4.759, 0.715, 23.636], [7.152, 5.971, 21.635], [5.904, 9.462, 23.216], [0.508, 10.304, 18.958], [3.131, 7.526, 20.069], [7.641, 9.36, 15.93], [0.655, 5.963, 23.209], [1.598, 2.664, 19.57], [2.026, 9.161, 19.501], [8.3, 0.86, 20.03], [3.318, 7.712, 22.104], [5.9, 5.963, 23.216], [3.054, 4.197, 19.952], [5.839, 4.32, 19.651], [8.565, 7.714, 22.118], [2.884, 0.791, 19.868], [7.15, 9.464, 21.631], [7.183, 5.899, 19.411], [4.435, 5.964, 21.816], [10.013, 4.216, 23.638], [8.473, 5.541, 17.897], [1.954, 7.716, 23.582], [5.068, 4.247, 16.272], [9.681, 5.966, 21.823], [1.685, 6.037, 19.538], [7.414, 9.65, 19.387], [8.974, 8.578, 12.113], [3.321, 4.214, 22.101], [3.738, 0.144, 13.533], [3.816, 0.713, 16.282], [1.907, 2.465, 21.618], [6.587, 8.818, 17.718], [1.954, 4.21, 23.576], [4.752, 7.993, 17.03], [3.322, 0.713, 22.102], [8.568, 4.215, 22.116], [10.014, 0.714, 23.636], [9.683, 2.466, 21.824], [0.659, 9.46, 23.208], [0.765, 7.665, 19.074], [8.571, 0.714, 22.113], [1.954, 0.71, 23.572], [3.528, 7.042, 15.743], [9.024, 5.59, 15.961], [1.904, 5.969, 21.623], [10.012, 7.711, 23.64], [7.156, 2.468, 21.629], [0.37, 0.006, 14.792], [1.98, 6.191, 16.115], [2.696, 8.609, 12.4], [1.178, 9.243, 13.898], [1.444, 2.819, 16.032], [4.091, 4.771, 14.366], [8.194, 7.488, 15.556], [7.297, 6.67, 11.445], [9.994, 7.753, 13.78], [0.308, 6.64, 15.784], [9.438, 3.843, 18.367], [4.873, 0.215, 14.989], [3.133, 4.854, 12.216], [1.428, 6.691, 13.024], [10.325, 2.133, 18.521], [5.563, 9.093, 15.423], [2.624, 5.69, 17.782], [8.356, 4.11, 19.961], [5.847, 0.491, 19.319], [2.726, 2.635, 17.908]]}, "structure_after_r2SCAN": {"cell_angstrom": [10.5, 10.5, 29.0], "elements": "O O O O Si O O Si Si Si O O Si O O O O Si Si O O O O O Si Si O Si O O O O O Si Si Si O Si Si Si Si O O O O O O Si O O O O O O O O O O Si Si Si O O Si O O Si O O O Si O O O O O Hf O O Hf O O O O Hf O O O O O O O Hf O Hf O Hf O O Hf O O Hf Hf Hf Hf O Hf Hf O O Hf O O Hf O O O O O O Hf Hf O Hf O O O O O Hf Hf Hf O O Hf O Hf O O Hf O O O Al Al Y O Y Y O O Y O Al Al O O O O O O O O", "tags": "10110100000110001001000101100101011111111000110110010101111011101001000121111222212212211111221112221112111221121212212121112112121222221221122211111111111111111111", "positions_angstrom": [[1.533, 6.126, 10.638], [8.428, 9.501, 7.506], [1.256, 2.645, 9.662], [1.936, 4.188, 14.867], [6.46, 1.243, 6.03], [8.944, 5.397, 13.119], [7.334, 5.438, 5.747], [0.918, 10.482, 6.544], [5.293, 10.36, 8.275], [8.407, 6.592, 6.205], [3.147, 2.494, 6.113], [0.74, 3.889, 12.016], [7.62, 8.161, 11.337], [2.041, 4.934, 6.083], [6.105, 4.55, 7.997], [6.341, 0.931, 7.622], [5.29, 0.016, 9.904], [0.314, 2.493, 8.357], [7.405, 8.448, 8.202], [1.918, 9.1, 10.374], [0.814, 1.424, 7.267], [8.409, 8.034, 5.375], [5.873, 8.886, 7.813], [4.7, 5.453, 9.98], [0.693, 5.272, 6.951], [6.404, 0.278, 11.071], [6.135, 1.638, 12.011], [3.574, 0.929, 6.158], [9.287, 2.164, 8.75], [5.388, 2.979, 10.039], [3.861, 0.274, 7.634], [3.73, 2.254, 13.965], [2.281, 0.068, 5.646], [0.69, 9.214, 9.349], [1.575, 5.265, 12.007], [9.747, 0.158, 17.559], [5.449, 4.363, 12.32], [0.295, 6.376, 9.613], [9.246, 1.141, 10.042], [8.396, 5.35, 11.568], [2.741, 1.204, 13.262], [7.872, 6.982, 7.697], [10.147, 10.115, 5.596], [5.003, 0.852, 5.36], [6.611, 9.395, 11.94], [10.278, 7.875, 9.501], [0.218, 3.897, 7.616], [6.232, 3.177, 11.436], [2.212, 1.643, 11.794], [9.927, 5.966, 6.18], [1.153, 6.205, 8.179], [4.302, 6.942, 12.244], [7.592, 0.254, 5.37], [1.279, 1.089, 14.066], [3.555, 4.084, 8.124], [7.751, 0.727, 10.324], [8.352, 9.806, 17.321], [7.683, 3.881, 11.25], [0.931, 2.471, 11.242], [6.264, 4.364, 6.365], [4.482, 5.538, 11.551], [10.201, 10.416, 9.732], [9.545, 5.547, 10.355], [4.898, 4.13, 9.037], [9.959, 1.798, 11.373], [6.743, 2.852, 5.915], [3.355, 4.049, 6.498], [0.064, 0.372, 16.167], [0.94, 9.397, 7.748], [4.732, 4.597, 5.81], [8.635, 9.6, 5.897], [7.515, 8.514, 9.776], [3.991, 8.922, 21.445], [7.48, 2.28, 17.396], [9.028, 9.516, 14.579], [6.265, 0.447, 15.088], [6.215, 2.358, 15.853], [6.76, 0.176, 23.205], [1.462, 8.92, 21.239], [0.22, 1.923, 22.827], [6.76, 7.178, 23.216], [0.058, 3.876, 18.922], [6.76, 3.671, 23.211], [4.317, 3.676, 23.253], [3.74, 0.381, 17.863], [4.316, 7.17, 23.256], [3.995, 1.925, 21.44], [7.223, 3.677, 14.882], [7.61, 7.199, 19.575], [9.729, 3.543, 16.228], [4.933, 2.034, 17.741], [3.21, 8.751, 17.747], [5.465, 1.923, 22.834], [9.238, 8.922, 21.448], [4.003, 4.006, 17.941], [5.059, 5.902, 17.882], [6.496, 1.923, 19.155], [4.318, 0.175, 23.256], [6.711, 5.431, 21.256], [5.464, 8.922, 22.837], [0.197, 9.928, 18.612], [2.705, 6.991, 19.69], [7.366, 8.945, 15.578], [0.215, 5.423, 22.83], [1.156, 2.125, 19.202], [1.639, 8.65, 19.129], [7.916, 0.341, 19.662], [2.877, 7.173, 21.725], [5.459, 5.424, 22.837], [2.61, 3.663, 19.595], [5.471, 3.818, 19.316], [8.124, 7.174, 21.738], [2.525, 0.253, 19.556], [6.71, 8.924, 21.252], [6.814, 5.394, 18.984], [3.994, 5.425, 21.437], [9.572, 3.677, 23.258], [8.014, 5.007, 17.425], [1.513, 7.176, 23.203], [4.766, 3.817, 16.084], [9.24, 5.426, 21.444], [1.243, 5.535, 19.139], [7.062, 9.128, 19.018], [9.043, 8.281, 12.002], [2.88, 3.674, 21.722], [3.594, -0.225, 13.221], [3.662, 0.158, 15.955], [1.467, 1.925, 21.239], [6.277, 8.327, 17.341], [1.513, 3.67, 23.196], [4.444, 7.539, 16.695], [2.882, 0.173, 21.722], [8.128, 3.675, 21.736], [9.573, 0.174, 23.256], [9.242, 1.927, 21.444], [0.218, 8.92, 22.829], [0.352, 7.194, 18.691], [8.13, 0.174, 21.734], [1.513, 0.171, 23.193], [3.278, 6.481, 15.451], [8.635, 5.092, 15.375], [1.464, 5.429, 21.243], [9.571, 7.171, 23.26], [6.715, 1.929, 21.25], [0.177, -0.291, 14.531], [1.674, 5.693, 15.724], [2.545, 8.346, 12.263], [1.065, 8.927, 13.808], [1.044, 2.486, 15.782], [3.944, 4.429, 14.199], [7.938, 7.077, 15.214], [7.237, 6.541, 11.442], [9.896, 7.468, 13.77], [-0.012, 6.118, 15.563], [8.988, 3.396, 17.922], [4.694, -0.339, 14.662], [3.111, 4.697, 12.026], [1.368, 6.399, 13.111], [9.853, 1.696, 18.182], [5.283, 8.523, 15.043], [2.215, 5.132, 17.414], [7.962, 3.588, 19.559], [5.487, -0.046, 18.938], [2.311, 2.054, 17.575]]}, "run_times": ["melt and quench of 2 cells with the learned potential PET-MAD, 64 runs (164 atoms): 1,967 to 5,320 s each on 4 vCPUs (AMD EPYC, Intel Xeon).", "r²SCAN relaxation, 128 runs (164 atoms): 101 to 835 s each on 16 vCPUs (AMD EPYC, Intel Xeon).", "HSE06 single point, 4 runs (164 atoms): 487 to 615 s each on 16 vCPUs (AMD EPYC)."]}